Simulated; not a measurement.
{"formula": "Mn3Fe9Co", "space_group": "P1", "property": "electric field gradients and quadrupole couplings", "method": {"name": "r²SCAN", "program": "dft", "known_error": "In our tests on 74 crystals, none a known magnet or with a U, 83 quadrupole couplings lay typically 10% from the measured ones, but small ones can be far off, and in four salts with nearly degenerate d orbitals Fe's Mössbauer splittings were mostly 1.6 to 3 times too large."}, "notes": ["The gradients are for atoms at rest. Vzz is the tensor's principal value of largest size. A coupling is the size of eQVzz/h, for the isotope's tabulated quadrupole moment Q (Stone, IAEA, INDC(NDS)-0833, 2021). A site's number counts its element's sites in the structure's order.", "The gradients are those of the magnetic state, whose order, uneven filling of the orbitals or slight distortion can give a site a gradient or an asymmetry that the structure's symmetry forbids. Where it makes a site's atoms differ, the largest is given. An NQR line leaves out the hyperfine field of that order, which would split it.", "The remaining notes are on the crystal's structure and ground state.", "r²SCAN puts the magnetic metals Cr, Fe and Co too low in energy beside many of their compounds, so one that has been made can seem unstable, most of all where that element is among its competing phases.", "r²SCAN can give a metal moments that are too large, or that the real one lacks, and can choose the wrong order."], "caution": "Some of these results are doubtful; see the notes after them.", "structure": {"cell": {"a": 2.509, "b": 8.448, "c": 8.544, "alpha": 118.23, "beta": 95.84, "gamma": 95.53}, "sites": [["Mn", "1a", 0, 0, 0], ["Mn", "1a", 0.1955, 0.5324, 0.1517], ["Mn", "1a", 0.595, 0.7666, 0.0757], ["Fe", "1a", 0.0553, 0.8476, 0.3916], ["Fe", "1a", 0.139, 0.6836, 0.7581], ["Fe", "1a", 0.4049, 0.2305, 0.918], ["Fe", "1a", 0.4376, 0.0813, 0.3168], ["Fe", "1a", 0.5107, 0.918, 0.6908], ["Fe", "1a", 0.6737, 0.6122, 0.4602], ["Fe", "1a", 0.743, 0.4528, 0.834], ["Fe", "1a", 0.7982, 0.3027, 0.2345], ["Fe", "1a", 0.9114, 0.1504, 0.6118], ["Co", "1a", 0.2851, 0.3827, 0.538]], "relaxed_in": "r²SCAN", "starting_structure": "a calculated one from the Alexandria database"}, "values": {"sites": {"Mn1": {"Vzz_1e21_V_per_m2": -2.6, "asymmetry": 0.7, "isotope": "55Mn", "quadrupole_coupling_size_MHz": 20.7, "highest_NQR_line_MHz": 5.77}, "Mn2": {"Vzz_1e21_V_per_m2": -2.41, "asymmetry": 0.73, "isotope": "55Mn", "quadrupole_coupling_size_MHz": 19.2, "highest_NQR_line_MHz": 5.31}, "Mn3": {"Vzz_1e21_V_per_m2": -1.9, "asymmetry": 0.89, "isotope": "55Mn", "quadrupole_coupling_size_MHz": 15.1, "highest_NQR_line_MHz": 4.08}, "Fe1": {"Vzz_1e21_V_per_m2": 3.06, "asymmetry": 0.84}, "Fe2": {"Vzz_1e21_V_per_m2": 3.08, "asymmetry": 0.85}, "Fe3": {"Vzz_1e21_V_per_m2": 0.84, "asymmetry": 0.41}, "Fe4": {"Vzz_1e21_V_per_m2": 4.06, "asymmetry": 0.88}, "Fe5": {"Vzz_1e21_V_per_m2": -0.68, "asymmetry": 0.69}, "Fe6": {"Vzz_1e21_V_per_m2": 0.89, "asymmetry": 0.27}, "Fe7": {"Vzz_1e21_V_per_m2": 3.37, "asymmetry": 0.81}, "Fe8": {"Vzz_1e21_V_per_m2": 1.45, "asymmetry": 0.75}, "Fe9": {"Vzz_1e21_V_per_m2": 1.5, "asymmetry": 0.99}, "Co": {"Vzz_1e21_V_per_m2": 2.01, "asymmetry": 0.29, "Vzz_axis": "towards a neighbouring Co", "isotope": "59Co", "quadrupole_coupling_size_MHz": 20.4, "highest_NQR_line_MHz": 4.33}}}, "ground_state": {"method": "r²SCAN", "program": "dft", "energy_above_hull_meV_per_atom": 103, "magnetic_order": "ferrimagnetic"}, "notes_on_the_results": {"notes": ["By Löwdin's projections, Co's d orbitals hold 7.73 electrons, and dxy + dx²−y² − (dxz + dyz)/2 − dz² is +0.06, with z along the axis of Vzz. These counts move charge from anions to cations, so they compare only between sites with like neighbours, and to about 0.03 electron. A positive imbalance makes Vzz more positive, but uneven p orbitals, which aren't counted, often outweigh it.", "At Mn1, Mn2, Mn3, Fe1, Fe2, Fe3, Fe4, Fe5, Fe6, Fe7, Fe8 and Fe9, a coarser mesh of k-points may change the gradient by up to a quarter, or by 0.04 × 10²¹ V/m² where it is small.", "Where the asymmetry is near 1, Vzz's sign and axis say little."]}, "run_times": {"this_property": ["r²SCAN single point with electric field gradients, 2 runs (13 atoms, spin-polarised): 4.1 min (660 k-points) and 7.1 min (1,274 k-points) on 16 vCPUs (AMD EPYC).", "r²SCAN single point (13 atoms, 660 k-points, spin-polarised): 4.9 min on 16 vCPUs (AMD EPYC).", "Together these used 4.3 vCPU-hours."]}}